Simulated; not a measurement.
{"formula": "Y4Zr3O12", "space_group": "P-1", "property": "point defect", "of": {"defect": "Mg on Y's site", "site": ["Y", "2i", 0.3027, 0.1345, 0.6097]}, "method": {"name": "r²SCAN supercell at one k-point, searched from several starting structures in PBEsol, relaxed in VASP, given its energies by single points in our DFT code, corrected for its size, and set against HSE06's band edges", "program": "VASP 6.6.1 for the supercells' structures, with our DFT code for their energies, our DFT code for the band edges and the permittivity, and pydefect 0.10.1 for the correction", "known_error": "Twenty-four acceptors' levels were 0.26 eV from measured ones on average, and mostly too deep, and localised holes were up to 0.8 eV too deep; formation energies were 0.5 eV off for Schottky and Frenkel pairs, nearly all in halides, and a like calculation of neutral oxygen vacancies was 0.8 eV off. All those tests but the oxygen vacancies' had VASP's energies for the supercells, and not our DFT code's. The cells weren't relaxed again in our DFT code, which would usually change the energies only slightly. A capture's relaxation and emission peak are more sensitive to that."}, "notes": ["The remaining notes are on the crystal's structure and ground state.", "The gap in r²SCAN is typically 20 to 30% too narrow, by our tests."], "caution": "Some of these results are doubtful; see the notes after them.", "values": {"host_band_gap_eV": 5.83, "stable_charges": null, "transition_levels": [{"charges": "+2/0", "above_valence_band_eV": null, "below_conduction_band_eV": null}, {"charges": "0/-1", "above_valence_band_eV": null, "below_conduction_band_eV": null}], "formation_energy_with_fermi_level_at_valence_band_top_eV": {"+2": null, "+1": null, "0": 2.37, "-1": 3.46}, "formation_energy_with_fermi_level_in_mid_gap_eV": 0.54, "growth_for_these_energies": {"favours_the_defect": "most", "chemical_potentials_from_elements_at_0_K_eV": {"Mg": -4.85, "Y": -8.13}, "in_equilibrium_with": ["O₂ gas at 1000 K and 1 bar", "solid Y₂Zr₄O₁₁ from our own calculations", "solid MgO from the Materials Project"]}, "unpaired_electrons": {"+2": null, "0": 1, "-1": 0}, "capture_of_a_carrier": {"charge_before": 0, "captures": "electron", "zero_phonon_line_eV": 4.74, "relaxation_energy_eV": 1.31, "mean_phonon_energy_meV": 51, "huang_rhys_factor": 25.7, "classical_barrier_to_nonradiative_capture_eV": 2.24, "emission_peak_if_radiative_eV": 3.43, "emission_width_at_300_K_eV": 0.7}}, "structure": {"cell": {"a": 6.318, "b": 6.37, "c": 6.552, "alpha": 99.88, "beta": 98.48, "gamma": 99.61}, "sites": [["Y", "2i", 0.3027, 0.1345, 0.6097], ["Y", "2i", 0.3871, 0.6996, 0.8659], ["Zr", "1a", 0, 0, 0], ["Zr", "2i", 0.1518, 0.6025, 0.3301], ["O", "2i", 0.0224, 0.6788, 0.8823], ["O", "2i", 0.0787, 0.9126, 0.3046], ["O", "2i", 0.1716, 0.4303, 0.5746], ["O", "2i", 0.3138, 0.0662, 0.9406], ["O", "2i", 0.4114, 0.8115, 0.5657], ["O", "2i", 0.4137, 0.5837, 0.1795]], "relaxed_in": "r²SCAN", "starting_structure": "a calculated one from the Materials Project"}, "ground_state": {"method": "r²SCAN", "program": "our DFT code", "energy_above_hull_meV_per_atom": 0, "magnetic_order": "none"}, "notes_on_the_results": {"notes": ["Charges from +3 to −1 were calculated, in a supercell of 76 atoms whose images lie 9.7 Å apart. There, at one mean-value k-point, away from Γ, VASP relaxed 19 defect structures with PBEsol, and then, with r²SCAN, the best at each charge that the defect held. A relaxation stops, often at its first step in the second functional, once it is predicted to gain under 4 meV more in the first or 8 meV in the second, and that gain is counted. One that runs out of steps may have up to 50 meV left. The size correction (after Kumagai and Oba) uses a static permittivity of 17 to 22 by axis. Of two sites it is on the one that is lowest at a charge of −1, by 0.12 eV in PBEsol. Its other charges were started only there, and on another site its levels may differ.", "Aligned by the mean electrostatic potential, HSE06's valence-band top lies 0.75 eV below r²SCAN's, and its conduction-band bottom 0.37 eV above r²SCAN's, whose gap is 4.70 eV with the supercell's settings. Unless it is said below, a deep level stays put while those edges move, so its depth changes by that edge's shift.", "The formation energies and levels are from single points in our DFT code with r²SCAN, at the same k-point, on the structures that VASP relaxed: the perfect cell's and the defect's at charges of +3, +2, +1, 0 and −1, and also as the trapped hole distorts it. The elements' energies are our DFT code's too, as the chemical potentials are. The structures, the spins, the orbitals that decide which states count and the relaxation that follows a capture are VASP's. So are r²SCAN's own gap and band edges above, and the energy by which the perfect crystal traps a carrier, which therefore compares only roughly with the energies here.", "At the level (0/−1) the hole is localised on a single O (one with 1 Mg, 2 Y and 1 Zr neighbours). Its energy is taken from the orbital that it empties, in the distorted cell with that orbital filled, since r²SCAN would spread it out, and moves with the valence-band top from r²SCAN to HSE06.", "At a charge of −1, it has 6 O at 2.11 to 2.40 Å, where Y had 7 O at 2.21 to 2.54 Å (of which 1 O is now 2.93 Å away). At a charge of +2, with one unpaired electron and 72% of the atoms' spin on two O, it has 5 O at 1.96 to 2.24 Å, where Y had 7 O at 2.21 to 2.54 Å (of which 2 O are now 2.82 Å away), and lies 0.5 Å off the site, and one O atom has moved 1.6 Å off its site, and two O have formed a bond of 1.44 Å. At a charge of 0 the defect has the localised hole. 56% of its orbital is on one O, with 26% in all on two more O nearby. The first O's bond to Zr, of 2.12 Å, lengthens by 0.18 Å, its bond to Mg, of 2.14 Å, lengthens by 0.02 Å, and its 2 bonds to Y, of 2.21 to 2.27 Å, lengthen by 0.11 Å.", "At a charge of 0 the defect can capture an electron from the conduction-band bottom, which frees 4.74 eV. The atoms then move, by 2.9 amu^½ Å in mass-weighted distance, and give 1.31 eV to phonons, so the emission peaks at 3.43 eV. Of that relaxation, 0.34 eV is the correction for the cell's size, mostly for the ions' polarisation beyond it. The motion and its forces are only those within the cell. By the forces that set off that motion, the phonons' mean energy is 51 meV, and so the Huang–Rhys factor is 26. That makes the band 0.61 eV wide at half its height in the cold, and 0.70 eV at 300 K. The two states' parabolas cross 2.2 eV up, which is the classical barrier to capture without light. Any error in HSE06's gap passes into these energies. Stiff modes rule the phonons' mean energy, so the Huang–Rhys factor is a lower bound. The electron is taken from its band's edge, though by this method it first traps itself in this crystal, by 0.49 eV, which would lower the zero-phonon line by as much. In our tests in GaN, this method's emission peaks were 0.15 to 0.9 eV too low.", "By this method a hole also traps itself in the perfect crystal, by 0.74 eV, so no more than the rest of its depth binds it to the defect.", "O₂ is taken as no richer than at 1000 K and 1 bar, and all else is at 0 K. With the Fermi level less than 2.37 eV below the conduction-band bottom its energy is below zero, so it would form until it had pushed the Fermi level back.", "By this method, the last hole at a charge of +2 is bound hardly more deeply, if at all, than one that traps itself in the perfect crystal, which gains 0.74 eV with its self-interaction avoided. So it may belong or pass to the host, and that charge may not be stable. Only the nearest neighbours are listed, so longer bonds may be left out. HSE06 often makes so wide a gap too narrow, by a few tenths of an eV or, in the widest, by over 2 eV, so levels may lie further from one edge or both than is given, and one just inside the true gap may be missed. The edges' error also passes into the formation energies of charged states, and of those with a shallow or localised carrier.", "With two or more holes, this defect may have a lower structure than the search found, since two O atoms can then bond, and not every pair was tried. So the values that this is likeliest to change aren't given, and the others are for the structures that were found."]}, "run_times": {"this_property": ["Our DFT code, r²SCAN single point, 8 runs: from 14 s (19 atoms, 48 k-points) to 53 s (76 atoms, 1 k-point, spin-polarised, charged cell) on 4 vCPUs (Intel Xeon), summing to 4.6 min.", "Our DFT code, HSE06 single point with band energies (19 atoms, 3×3×3 k-mesh, bands at 8 k-points): 1.9 min on 16 vCPUs (Intel Xeon).", "Our DFT code, r²SCAN single point with band energies, 2 runs (19 atoms, 100 k-points): 33 s (bands at 4 k-points) and 33 s (bands at 14 k-points) on 4 vCPUs (Intel Xeon).", "Our DFT code, r²SCAN DFPT Γ-point phonons, permittivity and Born charges with their ground state (19 atoms, 48 k-points, further k-points of its own for the field's response): 32 s on 16 vCPUs (AMD EPYC).", "pydefect, finite-size charge corrections, 31 runs: 2 to 3 s each on 4 vCPUs, summing to 78 s.", "Its runs, timed or not, include those on the perfect crystal, and any on an element, but not those behind its hull of competing phases."]}}